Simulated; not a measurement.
{"title": "The residual resistivity of NiAl (CsCl type) with B on sites of Al, 11.8 for each 100 of all its sites, which is 24% of its Al sites", "composition, at.%": {"Ni": 50.0, "Al": 38.2, "B": 11.8}, "the perfect crystal": "NiAl (CsCl type), Pm-3m (221)", "series": ["The residual resistivity of NiAl (CsCl type) with B on sites of Al", "The residual resistivity of NiAl (CsCl type) with defects, about 12 for each 100 of all the crystal's sites", "The residual resistivity of aluminides with B on sites of Al, about 12 for each 100 of all the crystal's sites"], "method": "The Kubo–Greenwood formula, summed by our own script on the levels and velocities of plane-wave PAW DFT in VASP 6.6.1, in r²SCAN, PBEsol and LDA, all on structures that PBEsol relaxed at 520 eV on 2×2×2 k-points. Each method has one self-consistent run on each cell, on 8 other inequivalent k-points, at 400 eV, with a Gaussian smearing of 0.1 eV and the PBE PAW datasets B, Al and Ni. These cells have no spin, since PBEsol, begun with parallel moments, had kept none over 0.15 μB by the end of its relaxation, though its iterations can lose weak ones. A periodic cell conducts perfectly by itself, so each one's conductivity, as a mean over directions, was summed with an added scattering rate η of 0.1 to 0.5 eV (a Lorentzian's half width), and fitted to 1/(ρ + aη) + cη. The result is the cells' mean ρ, and the extrapolation is our own. The atoms are at rest, so it leaves out phonons, as well as grain boundaries, surfaces, spin–orbit coupling and localisation beyond the cell.", "structures found by": "Three supercells of different shapes each had 106 Ni and 106 Al sites. In each, 25 random Al atoms were replaced by B. Each cell was shaken and relaxed on the learned potential PET-MAD, and PBEsol then relaxed its atoms and its cell. The disorder is frozen in, and wasn't annealed. We didn't calculate whether the crystal would hold so much, or would hold it in this form, so a real film may instead have other defects, clusters or a second phase.", "our tests": "We compared about 680 of our results with about 3 defects for each 100 sites, in PBEsol, with the dilute limit by another method and program, which they needn't match exactly. In hosts with ample carriers, about 530 defects with no spin gave a median of 0.99 times that limit, with four fifths between 0.78 and 1.22 times, and all between 0.3 and 2.5. Another 70 weak scatterers, whose limit is under 5 µΩ·cm, gave 0.8 to 2.3 times, and 34 that were run with spin 0.2 to 1.9. In semimetals and other hosts with few carriers, 46 gave 0.1 to 3.3 times. That leaves out the cases that we call unresolved and ten whose guests lay in another place, and no larger amount was compared. The functionals share these errors, so their spread is no bound on them.", "lab check": "This method narrowly passed its lab check on crystals. r²SCAN (or PBEsol, for three with moments) was off by a factor of 1.32 on average, where our limit for passing is 1.35, against the measured residual resistivities of 21 crystals with 2 to 26% of vacancies or solutes. It gave 0.6 to 1.3 times the measured value, but 3.5 times for one nitride whose perfect crystal is unstable. It put in the right order all ten pairs that differ only in amount, and whose measured values differ by over 20%. None had interstitials or exchanged atoms, and none was of NiAl, TiN, Ru, Mo, Rh or Ir.", "doubts": ["Some of these results are doubtful; see the notes after them."], "results": {"r²SCAN": {"the residual resistivity, in µΩ·cm": 79.2, "the same from each cell alone, µΩ·cm": [68.7, 73.4, 95.6], "the same from η of 0.2 to 0.6 eV, µΩ·cm": 82.4, "the same for the perfect crystal, which should give zero, µΩ·cm": 0.3, "states at the Fermi level, per eV and atom": 0.34, "the perfect crystal's states there": 0.38}, "PBEsol": {"the residual resistivity, in µΩ·cm": 76.1, "the same from each cell alone, µΩ·cm": [66.1, 70.2, 92.0], "the same from η of 0.2 to 0.6 eV, µΩ·cm": 79.4, "the same for the perfect crystal, which should give zero, µΩ·cm": 0.3, "states at the Fermi level, per eV and atom": 0.36, "the perfect crystal's states there": 0.39}, "LDA": {"the residual resistivity, in µΩ·cm": 74.2, "the same from each cell alone, µΩ·cm": [64.6, 68.3, 89.7], "the same from η of 0.2 to 0.6 eV, µΩ·cm": 77.4, "the same for the perfect crystal, which should give zero, µΩ·cm": 0.3, "states at the Fermi level, per eV and atom": 0.36, "the perfect crystal's states there": 0.39}}, "the methods' range, as % of their mean": 7, "the resistivity over the number of defects for each 100 of all the sites, µΩ·cm": {"r²SCAN": 6.7, "PBEsol": 6.5, "LDA": 6.3}, "each element's rough share of the states at the Fermi level within the atoms' spheres, in r²SCAN, %": {"Ni": 89, "Al": 7, "B": 4}, "the relaxed cells, in PBEsol": {"density, g/cm³": 6.16, "the perfect crystal's density, g/cm³": 6.09, "swelling over the perfect crystal with as many sites, % by volume (unsure by 0.5 points or more)": -5.7, "the largest principal strain of any cell against the perfect crystal, at equal volumes, % (unsure by up to 2 points)": 2.1, "rms move of the atoms from their sites, Å": 0.42, "shortest and typical distance from an atom of the first element to the nearest of the second, Å": {"B–B": [2.24, 3.19], "B–Al": [2.21, 2.47], "B–Ni": [1.94, 2.04], "Al–Al": [2.56, 2.68], "Al–Ni": [2.27, 2.38], "Ni–Ni": [2.29, 2.53]}}, "the first cell": {"vectors, Å": [[0.053, -11.092, 5.386], [2.77, -5.755, -11.162], [14.17, 2.812, 2.902]], "atoms, Å": [["B", 3.93, -12.82, -1.83], ["B", 4.55, -9.56, -3.83], ["B", 4.19, -7.28, -7.14], ["B", 4.07, -4.23, -4.22], ["B", 4.04, -4.32, -1.52], ["B", 4.4, -1.11, -1.14], ["B", 6.97, -9.51, 4.34], ["B", 7.46, -7.44, -4.45], ["B", 9.74, -12.87, -4.45], ["B", 7.54, -4.39, -4.62], ["B", 10.19, -10.03, -6.77], ["B", 6.93, -12.43, 1.18], ["B", 7.25, -1.52, 1.67], ["B", 9.81, -9.56, -1.24], ["B", 10.35, -12.54, 0.99], ["B", 12.77, -10.34, -4.58], ["B", 15.77, -10.0, -4.57], ["B", 13.2, -1.71, 0.89], ["B", 12.84, -1.34, 4.02], ["B", 12.66, 1.47, 1.58], ["B", 15.25, -9.71, -1.58], ["B", 15.75, -6.88, -3.88], ["B", 1.67, -7.0, -4.19], ["B", 15.36, -1.77, -4.35], ["B", 1.66, -3.93, -4.13], ["Al", 3.91, -9.93, -6.8], ["Al", 4.14, -15.6, -4.34], ["Al", 3.75, -12.92, -4.16], ["Al", 4.34, -9.52, -1.52], ["Al", 4.22, -9.75, 1.34], ["Al", 4.16, -9.67, 4.1], ["Al", 4.13, -6.61, -4.47], ["Al", 4.26, -6.84, -1.53], ["Al", 4.33, -6.84, 1.4], ["Al", 4.22, -6.88, 4.16], ["Al", 4.4, -4.71, -6.48], ["Al", 4.27, -4.02, 1.5], ["Al", 6.75, -9.95, -6.79], ["Al", 4.51, -12.6, 1.19], ["Al", 4.2, -1.36, 1.5], ["Al", 6.95, -15.46, -4.23], ["Al", 6.68, -12.68, -4.23], ["Al", 6.75, -12.78, -1.25], ["Al", 6.88, -9.81, -4.19], ["Al", 6.95, -9.66, -1.51], ["Al", 7.23, -9.93, 1.53], ["Al", 7.05, -7.25, -6.85], ["Al", 6.97, -6.82, -1.36], ["Al", 7.03, -6.88, 1.46], ["Al", 7.03, -6.94, 4.2], ["Al", 7.08, -4.38, -6.89], ["Al", 7.06, -4.06, -1.31], ["Al", 7.01, -4.19, 1.41], ["Al", 7.19, -1.3, -1.55], ["Al", 10.0, -7.28, -6.83], ["Al", 9.78, -4.32, -9.62], ["Al", 9.92, -12.34, -1.76], ["Al", 9.74, -10.09, -3.86], ["Al", 9.82, -9.76, 1.32], ["Al", 9.91, -9.88, 4.12], ["Al", 9.91, -7.18, -4.18], ["Al", 9.79, -6.9, -1.43], ["Al", 9.9, -6.95, 1.41], ["Al", 10.02, -7.02, 4.17], ["Al", 12.95, -12.68, -4.33], ["Al", 9.84, -4.19, -6.97], ["Al", 9.78, -4.14, -4.16], ["Al", 9.78, -4.11, -1.46], ["Al", 10.02, -4.1, 1.48], ["Al", 9.97, -4.26, 4.24], ["Al", 9.84, -1.39, -1.34], ["Al", 9.92, -1.36, 1.45], ["Al", 12.82, -7.31, -6.88], ["Al", 9.85, 1.33, 1.48], ["Al", 12.84, -12.52, -1.65], ["Al", 12.9, -9.74, -1.46], ["Al", 12.88, -9.78, 1.24], ["Al", 12.84, -9.89, 3.95], ["Al", 12.61, -7.12, -4.18], ["Al", 12.72, -6.98, -1.41], ["Al", 12.85, -6.96, 1.26], ["Al", 12.86, -7.05, 4.08], ["Al", 12.83, -7.02, 6.84], ["Al", 12.62, -4.32, -6.95], ["Al", 12.66, -4.3, -4.27], ["Al", 12.74, -4.18, -1.49], ["Al", 12.9, -4.11, 1.25], ["Al", 12.7, -3.94, 4.08], ["Al", 12.75, -1.33, -4.27], ["Al", 12.76, -1.41, -1.48], ["Al", 15.55, -4.5, -6.88], ["Al", 15.68, -12.65, -1.55], ["Al", 1.67, -12.57, -1.72], ["Al", 1.62, -12.54, 1.07], ["Al", 15.82, -6.89, -1.59], ["Al", 1.57, -9.7, -1.59], ["Al", 1.52, -9.82, 1.22], ["Al", 1.42, -9.83, 3.97], ["Al", 15.29, -4.3, -4.3], ["Al", 1.51, -6.91, -1.58], ["Al", 1.4, -6.83, 1.28], ["Al", 4.14, -12.56, -7.1], ["Al", 1.46, -4.18, -1.46], ["Al", 1.32, -4.07, 1.35], ["Al", 1.41, -1.6, -1.37], ["Al", 4.15, -7.2, -9.81], ["Ni", 16.46, -8.16, -5.44], ["Ni", 14.05, 2.56, 2.74], ["Ni", 2.69, -14.07, -5.98], ["Ni", 2.84, -14.54, -2.47], ["Ni", 2.33, -11.64, -5.86], ["Ni", 3.06, -10.9, -3.11], ["Ni", 3.25, -11.38, -0.48], ["Ni", 3.01, -11.38, 2.77], ["Ni", 2.82, -8.46, -8.23], ["Ni", 2.69, -7.92, -5.77], ["Ni", 3.03, -8.28, -3.17], ["Ni", 2.89, -8.25, -0.04], ["Ni", 2.76, -8.21, 2.69], ["Ni", 2.87, -5.9, -8.04], ["Ni", 2.22, -5.33, -5.46], ["Ni", 2.87, -5.37, -2.97], ["Ni", 2.88, -5.39, -0.06], ["Ni", 2.83, -5.46, 2.71], ["Ni", 3.12, -2.91, -5.48], ["Ni", 2.91, -2.92, -2.92], ["Ni", 3.39, -2.74, -0.44], ["Ni", 2.87, -0.16, -0.02], ["Ni", 5.41, -14.08, -5.7], ["Ni", 5.36, -14.16, -2.7], ["Ni", 4.99, -11.06, -5.08], ["Ni", 5.33, -11.47, -2.57], ["Ni", 5.82, -11.02, 0.04], ["Ni", 5.57, -11.18, 2.76], ["Ni", 5.4, -8.52, -8.17], ["Ni", 5.25, -8.41, -5.56], ["Ni", 5.78, -7.9, -3.19], ["Ni", 5.71, -8.34, 0.1], ["Ni", 5.83, -8.55, 2.87], ["Ni", 5.63, -8.3, 5.56], ["Ni", 5.49, -5.88, -8.21], ["Ni", 6.27, -5.91, -5.02], ["Ni", 5.4, -5.1, -2.82], ["Ni", 5.43, -5.28, -0.19], ["Ni", 5.85, -5.1, 3.3], ["Ni", 5.82, -3.41, -4.86], ["Ni", 5.24, -2.66, -2.21], ["Ni", 5.91, -2.39, 0.25], ["Ni", 5.81, -2.64, 2.79], ["Ni", 5.69, 0.14, -0.06], ["Ni", 8.47, -13.84, -2.97], ["Ni", 8.48, -11.45, -5.35], ["Ni", 8.01, -11.34, -2.8], ["Ni", 8.54, -11.01, -0.35], ["Ni", 8.76, -11.92, 1.94], ["Ni", 8.68, -8.89, -5.72], ["Ni", 8.36, -8.33, -2.83], ["Ni", 8.44, -8.39, -0.06], ["Ni", 8.44, -8.35, 2.87], ["Ni", 8.43, -8.44, 5.43], ["Ni", 8.57, -5.89, -8.32], ["Ni", 8.58, -5.84, -5.59], ["Ni", 8.12, -5.66, -3.12], ["Ni", 8.51, -5.5, 0.07], ["Ni", 8.42, -5.47, 2.92], ["Ni", 8.54, -2.54, -5.47], ["Ni", 7.66, -3.02, -3.25], ["Ni", 8.42, -2.66, 0.2], ["Ni", 8.42, -2.89, 2.89], ["Ni", 8.21, -0.09, 0.22], ["Ni", 11.16, -13.67, -3.21], ["Ni", 11.09, -11.45, -5.4], ["Ni", 11.74, -11.03, -3.02], ["Ni", 11.18, -11.04, -0.27], ["Ni", 11.2, -11.23, 2.45], ["Ni", 11.34, -8.93, -5.34], ["Ni", 11.08, -8.59, -2.59], ["Ni", 11.21, -8.43, -0.1], ["Ni", 11.37, -8.47, 2.67], ["Ni", 11.56, -8.61, 5.56], ["Ni", 11.21, -5.93, -8.32], ["Ni", 11.16, -5.61, -5.57], ["Ni", 11.24, -5.57, -2.83], ["Ni", 11.29, -5.52, -0.03], ["Ni", 11.44, -5.61, 2.76], ["Ni", 11.61, -5.49, 5.51], ["Ni", 11.23, -2.75, -5.58], ["Ni", 11.27, -2.71, -2.86], ["Ni", 11.34, -2.71, -0.03], ["Ni", 11.9, -2.23, 2.4], ["Ni", 11.88, -0.12, 0.49], ["Ni", 11.28, 0.02, 2.97], ["Ni", 14.25, -14.24, -2.93], ["Ni", 14.4, -10.7, -3.19], ["Ni", 14.5, -11.16, -0.16], ["Ni", 14.72, -0.45, -2.84], ["Ni", 14.02, -8.88, -5.15], ["Ni", 14.23, -8.23, -2.78], ["Ni", 14.47, -8.41, -0.18], ["Ni", 14.3, -8.36, 2.63], ["Ni", 14.21, -8.58, 5.47], ["Ni", 14.62, -6.39, -5.5], ["Ni", 14.19, -5.72, -2.89], ["Ni", 14.41, -5.4, -0.25], ["Ni", 14.25, -5.5, 2.75], ["Ni", 14.19, -5.5, 5.47], ["Ni", 14.09, -2.76, -5.62], ["Ni", 14.04, -2.85, -2.99], ["Ni", 14.61, -2.73, -0.51], ["Ni", 14.21, -2.62, 2.83], ["Ni", 14.35, -0.2, -0.15], ["Ni", 13.67, -0.18, 2.37]]}, "notes_on_the_results": {"doubts": ["In the relaxation up to 20% of a cell's atoms on sites moved by over 0.6 Å, so the lattice has partly rebuilt itself, and the name says only how it began.", "A relaxation stopped early, with forces of up to 0.11 eV/Å and pressures of up to 0.6 GPa."]}, "run_times": ["relaxations with the learned potential PET-MAD, and not DFT, 4 runs (212 atoms): 32 to 118 s each on 4 vCPUs (AMD EPYC, Intel Xeon).", "PBEsol test for moments, in VASP, 4 runs (212 atoms): 1,227 to 1,970 s each on 32 vCPUs (AMD EPYC).", "PBEsol relaxation, in VASP, 8 runs (212 atoms): 910 to 7,635 s each on 32 vCPUs (AMD EPYC, Intel Xeon).", "r²SCAN single point with optical matrix elements, in VASP, 6 runs (212 atoms): 1,832 to 4,909 s each on 32 vCPUs (AMD EPYC, Intel Xeon).", "PBEsol single point with optical matrix elements, in VASP, 6 runs (212 atoms): 1,290 to 2,398 s each on 32 vCPUs (AMD EPYC, Intel Xeon).", "LDA single point with optical matrix elements, in VASP, 6 runs (212 atoms): 933 to 2,278 s each on 32 vCPUs (AMD EPYC, Intel Xeon)."]}